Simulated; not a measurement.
{"step": "cyclo[CH(SiCl3)CHCHCHCH]* → cyclo[CH(SiCl2)CHCHCHCH]* + Cl*", "face": "CoSi₂(110)", "about": "Part of a network of reactions for the thermal atomic layer deposition of CoSi2 on itself. The slab was cut from the crystal at rev-vdW-DF2's lattice (a = 5.349 Å), and is 7.6 Å thick, with its lowest 60% of atoms held and Co and Si outermost. In rev-vdW-DF2 its surface energy is 16% above that of the lowest face that was tried, (111), at chemical potentials midway between those of the film's equilibria with its two neighbouring solids. In rev-vdW-DF2's tests of this slab with Cl, CO and an adatom, a finer k-mesh than the energies' moved an energy of adsorption by up to 0.03 eV (1.8%), a wider cell (where the site was the same) by 0.02 eV (1.3%), and more held layers by 0.03 eV (1.8%), where the percentages are of those energies' mean size.", "method": "Plane-wave PAW DFT in our DFT code. rev-vdW-DF2 made the structures and vibrations, from starts that learned potentials proposed, and r²SCAN+rVV10, optB88-vdW and RPBE are single points on those structures. optB88-vdW is close kin to rev-vdW-DF2, so their agreement shows little, and RPBE has no dispersion, so it binds large fragments too weakly. A star marks what is adsorbed. Each fragment is alone in its cell on a clean face, where a film that grows is crowded and rough. Energies are electronic, with no zero-point energy unless they say so. The slab is Co30Si60, with its lowest 54 atoms held, in a cell of 1.21 nm² by 25 Å, with a dipole correction. Its k-mesh is 2×2 shifted for structures and 3×3 shifted for energies, which are extrapolated from a Gaussian smearing of 0.2 eV. Each energy had a search for lower electronic states. rev-vdW-DF2's also tested for a magnet, and the other methods have spin only where it found one. Wavenumbers are with the slab held still, so by the reduced mass the stretch of a bond to one of its atoms is too low, by up to about half where that atom is much the lighter. Reactants and products are each at their lowest found, and apart, from runs that aren't among those timed here. For a metal complex that any cycle doses, a whole silane, H2, O2, O3 and N2O, that is only among the forms in which it lands from the gas. Free molecules and solids were relaxed in rev-vdW-DF2 too, in cells and meshes of their own, and each method has one cutoff for them and the slab. Atoms count as bonded within 1.22 times the sum of their covalent radii plus 0.1 Å, and hollows of different stacking aren't told apart.", "search": "The learned potential PET-MAD began 18 scans and 40 guesses with the bonds half made, and refined the lowest, which it also tried at 24 other places. Another learned potential climbed from 32 copies of the lowest tops. DFT tried 2 of the lowest paths, and a lower one may exist. Moves between sites and conformers are taken to be faster than the step. One calculator jumped between all these structures, which is the likely cause of any warning on its trajectory's energy.", "known_errors": ["Against 15 barriers of small molecules on Ru, Rh, Ir and NiAl, derived from measurements (three are those of functionals that match molecular beams, one of them RPBE), the mean absolute error was 0.41 eV (46% of the mean size) in rev-vdW-DF2, 0.50 (55%) in r²SCAN+rVV10, 0.35 (39%) in optB88-vdW and 0.16 (18%) in RPBE. On average rev-vdW-DF2 put the 7 from the gas 0.56 eV (77%) too low, the 5 splittings on the surface 0.29 eV (31%) too low and the 3 recombinations 0.28 eV (22%) too high. In rev-vdW-DF2, 29 differences between them of over 0.2 eV (0.87 on average) were 58% off, and 86% had the right sign. So rev-vdW-DF2 missed our pass mark (0.2 eV and 25%, with differences under 50% off and 85% right in sign). RPBE met it. Trends between faces are barely tested. No measured case had a halogen, a precursor or a large ligand, or was on Mo or a silicide.", "A random 162 steps were searched again on PET-MAD alone, about three times as hard and from another seed. In rev-vdW-DF2 its top was over 0.1 eV lower (about 14% of a typical barrier) in 24, and that much higher in 11. Only 10 of the lower ones were converged saddles that lead to the products, and those were at most 0.5 eV lower.", "As a test of the program alone, VASP made r²SCAN+rVV10 single points on the same structures for 1099 steps of smaller fragments without spin. Its barriers differed from our DFT code's by a mean 0.004 eV (0.6% of their mean size), and by at most 0.03."], "outcome": "The top is a saddle that was converged on DFT's forces, with a negative curvature along its mode. DFT relaxations from its two sides gave the structures before and after it. Those could stop at 0.05 eV/Å, so either may be a shelf and no true minimum.", "top_above_the_reactants_eV": {"rev-vdW-DF2": 0.76, "r²SCAN+rVV10": 0.8, "optB88-vdW": 0.86, "RPBE": 1.13, "range": "0.37 eV, 42% of their mean size (0.10 eV without RPBE)"}, "top_above_the_free_molecule_eV": {"rev-vdW-DF2": -0.8, "r²SCAN+rVV10": -1.01, "optB88-vdW": -0.7, "RPBE": 1.14, "range": "2.15 eV, 236% of their mean size (0.31 eV without RPBE)", "signs": "differ, but only by RPBE's"}, "reaction_energy_eV": {"rev-vdW-DF2": -0.81, "r²SCAN+rVV10": -0.94, "optB88-vdW": -0.69, "RPBE": -0.47, "range": "0.47 eV, 65% of their mean size (0.25 eV without RPBE)", "signs": "agree"}, "rates": {"about": "By transition-state theory, at kT/h over the highest in free energy of the top and the two sides, with no tunnelling, diffusion or count of equivalent paths. Where two fragments meet, a constant is per site, and is to be multiplied by both coverages. The adsorbate's atoms vibrate harmonically on a rigid slab, with imaginary modes and those under 50 cm⁻¹ raised to that, which understates the entropy of what is loosely bound.", "°C": [200, 300, 400], "forward": {"rev-vdW-DF2_zero_point_change_to_the_top_eV": 0.01, "rev-vdW-DF2_prefactor_over_the_top_at_300_°C_per_s": "5.4e+11", "log10_rate_constant_per_s": {"rev-vdW-DF2": [3.5, 5.0, 6.0], "r²SCAN+rVV10": [3.1, 4.6, 5.7], "optB88-vdW": [2.5, 4.1, 5.3], "RPBE": [-0.4, 1.8, 3.2], "range": [3.9, 3.2, 2.8], "range_without_RPBE": [1.0, 0.9, 0.7]}}, "backward": {"rev-vdW-DF2_zero_point_change_to_the_top_eV": 0.03, "rev-vdW-DF2_prefactor_over_the_top_at_300_°C_per_s": "9.9e+11", "log10_rate_constant_per_s": {"rev-vdW-DF2": [-5.0, -2.1, 0.0], "r²SCAN+rVV10": [-6.9, -3.6, -1.3], "optB88-vdW": [-4.8, -1.9, 0.2], "RPBE": [-5.3, -2.3, -0.2], "range": [2.1, 1.7, 1.5], "range_without_RPBE": [2.1, 1.7, 1.5]}}, "from_the_gas": {"about": "Of an ideal gas that is trapped at every collision, and then either leaves or takes this step, on 15 sites a nm².", "collisions_per_site_and_s_at_10_Pa": [5700.0, 5200.0, 4800.0], "log10_chance_per_collision": {"rev-vdW-DF2": [-0.3, -1.4, -2.3], "r²SCAN+rVV10": [0.0, -0.1, -0.8], "optB88-vdW": [-1.1, -2.2, -3.0], "RPBE": [-20.7, -18.4, -16.8], "range": [20.7, 18.3, 16.0], "range_without_RPBE": [1.1, 2.1, 2.2]}}}, "in_rev-vdW-DF2": {"apart": {"cyclo[CH(SiCl3)CHCHCHCH]*": "C to 1 Si (×2); C to 1 Co (×2)", "Cl*": "Cl to 1 Co and 1 Si", "cyclo[CH(SiCl2)CHCHCHCH]*": "Si to 1 Co; C to 1 Si (×2); C to 1 Co (×2)"}, "along_the_path": {"before": {"eV_against_the_top_on_the_structures_mesh": -0.62, "parting_Cl1–Si2_Å": 2.09, "bonded": "C to 1 Si (×2); C to 1 Co (×2)"}, "top": {"eV_against_the_top_on_the_structures_mesh": 0.0, "parting_Cl1–Si2_Å": 2.21, "bonded": "Cl to 1 Co; Si to 1 Co; C to 1 Si (×2); C to 1 Co (×2)"}, "after": {"eV_against_the_top_on_the_structures_mesh": -0.75, "parting_Cl1–Si2_Å": 3.18, "bonded": "Cl to 1 Co and 1 Si; Si to 1 Co; C to 1 Si (×2); C to 1 Co (×2)"}}, "at_the_top": {"bonds_to_the_slab_Å": {"Cl1–Co(s)": [2.36], "Si2–Co(s)": [2.78], "C7–Si(s)": [1.96], "C9–Co(s)": [2.14], "C11–Co(s)": [2.14], "C13–Si(s)": [1.96]}, "own_bonds_Å": {"Cl1–Si2": 2.21, "Si2–Cl3": 2.09, "Si2–Cl4": 2.09, "Si2–C5": 1.93, "C5–C7": 1.55, "C7–C9": 1.5, "C9–C11": 1.4, "C5–C13": 1.55, "C11–C13": 1.5}, "bader_charge_e": -1.38, "bader_charges_e": {"Cl1": -0.65, "Si2": 2.47, "Cl3": -0.73, "Cl4": -0.73, "C5": -0.61, "C7": -0.56, "C9": -0.12, "C11": -0.12, "C13": -0.56}, "work_function_eV": {"clean": 5.09, "with_it": 4.94}, "d_band_centre_of_the_bonded_atoms_when_clean_eV": -1.17, "largest_move_of_a_slab_atom_Å": 0.39, "wavenumbers_cm-1": "82i 11 69 100 139 151 177 183 204 209 258 287 305 394 424 432 499 513 608 678 733 738 811 899 900 919 955 997 1009 1032 1059 1171 1187 1217 1261 1292 1413 2938 2980 2982 3077 3092", "structure_Å": "Cl1 0.00 0.00 2.41; Si2 2.04 0.82 2.59; Cl3 1.46 2.48 3.71; Cl4 2.68 -0.65 3.92; C5 3.63 1.36 1.63; H6 3.27 1.23 0.59; C7 4.06 2.84 1.78; H8 3.49 3.42 2.52; C9 5.54 2.76 2.07; H10 6.09 3.58 2.53; C11 5.99 1.44 2.07; H12 6.94 1.13 2.53; C13 4.89 0.46 1.78; H14 4.80 -0.34 2.52; Co(s) 0.73 0.32 0.19; Si(s) 4.05 3.67 0.01; Co(s) 6.13 2.23 0.08; Si(s) 5.42 -0.20 0.01"}}, "notes": ["cyclo[CH(SiCl3)CHCHCHCH]* is taken as it lands from the gas, with no full bond from its Si to the slab. A form with one may be much lower, and may be the one in which it lands on another face."], "run_times": ["a search for a fragment's poses with the learned potential PET-MAD (104 atoms): 1,424 s on 16 vCPUs (Intel Xeon).", "a search for a step's saddles with the learned potential PET-MAD (104 atoms): 1,766 s on 16 vCPUs (Intel Xeon).", "rev-vdW-DF2 search for a saddle and its ends in our DFT code, with the learned potential PET-MAD choosing the steps (104 atoms): 583 s on 16 vCPUs (AMD EPYC).", "rev-vdW-DF2 relaxation of a slab in our DFT code (90 atoms): 25 s on 16 vCPUs (AMD EPYC).", "rev-vdW-DF2 single point on a slab in our DFT code, with a search for lower electronic states, 3 runs (90 to 104 atoms): 59 to 470 s each on 16 vCPUs (AMD EPYC, Intel Xeon).", "r²SCAN+rVV10 single point on a slab in our DFT code, with a search for lower electronic states, 2 runs (90 to 104 atoms): 132 to 177 s each on 16 vCPUs (AMD EPYC, Intel Xeon).", "optB88-vdW single point on a slab in our DFT code, with a search for lower electronic states, 2 runs (90 to 104 atoms): 70 to 154 s each on 16 vCPUs (Intel Xeon).", "RPBE single point on a slab in our DFT code, with a search for lower electronic states, 2 runs (90 to 104 atoms): 38 to 69 s each on 16 vCPUs (AMD EPYC).", "searches for saddles and their ends with a learned potential, and not DFT (104 atoms): 31 s on one shared H100.", "rev-vdW-DF2 force constants of an adsorbate by finite differences in our DFT code, 3 runs (104 atoms): 481 to 1,741 s each on 16 vCPUs (AMD EPYC, Intel Xeon)."]}